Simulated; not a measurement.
{"formula": "FeRhGe", "space_group": "P4/nmm", "property": "magnetic ground state among collinear orders", "method": {"name": "r²SCAN", "program": "dft", "known_error": "On metals of V to Ni other than oxides and halides in our tests, it told rightly whether a magnet has a net moment or is an antiferromagnet in 82 of 96, made strong magnets' net moments 14% too large on average, and gave moments to 13 of 22 that have no magnetic order. Its competing phases and elements may have used any of our builds. Put on one zero, their energies agreed within 0.13 meV per atom in nine of ten, but about one magnetic run in fifty ended in another state."}, "notes": ["The moments are spins alone, and a site's is that within a sphere whose radius is about 0.4 of its atom's shortest bond.", "r²SCAN puts the magnetic metals Cr, Fe and Co too low in energy beside many of their compounds, so one that has been made can seem unstable, most of all where that element is among its competing phases.", "Plain r²SCAN's moments in the antiferromagnetic metals that we tested were about right where the measured ones are large, but 1 to 2 μB too high where those are about 2 μB or less. Plain r²SCAN also gives moments, small or large, to many metals that have no magnetic order."], "caution": "Some of these results are doubtful; see the notes after them.", "structure": {"origin_choice": 2, "cell": {"a": 3.557, "c": 6.442}, "sites": [["Fe", "2a", 0.75, 0.25, 0], ["Rh", "2c", 0.25, 0.25, 0.3465], ["Ge", "2c", 0.25, 0.25, 0.7214]], "relaxed_in": "r²SCAN", "starting_structure": "a calculated one from the Alexandria database"}, "values": {"magnetic_order": "antiferromagnetic", "kind_of_order_is_decided_in_this_method": true, "net_moment_μB_per_formula_unit": 0.0, "site_moments_μB": {"Fe": [2.83, -2.83], "Rh": [0.19, -0.19], "Ge": [0.05, -0.05]}, "list_of_orders": [{"order": "the ground state's order (spins opposed in none of the Fe–Fe pairs at 2.51 Å and all at 6.45 Å)", "energy_meV_per_magnetic_atom": -11.1}, {"order": "spins opposed in none of the Fe–Fe pairs at 2.51 Å and half at 6.45 Å", "energy_meV_per_magnetic_atom": -9.2}, {"order": "parallel spins", "energy_meV_per_magnetic_atom": 0}, {"order": "spins opposed in 1/4 of the Fe–Fe pairs at 2.51 Å and all at 6.45 Å", "energy_meV_per_magnetic_atom": 130}, {"order": "spins opposed in all of the Fe–Fe pairs at 2.51 Å and none at 6.45 Å", "energy_meV_per_magnetic_atom": 692}]}, "ground_state": {"method": "r²SCAN", "program": "dft", "energy_above_hull_meV_per_atom": 36}, "notes_on_the_results": {"notes": ["By their coarse meshes of k-points, the list's energies can be several meV off.", "Spins are parallel out to 5.62 Å, and opposed in all of the Fe–Fe pairs at 6.44 Å and in all at 6.92 Å. The spins form alternating (001) layers, 6.4 Å apart.", "This is the lowest state found from 11 collinear starts. The list's distances and energies, per Fe, are from rougher runs with fewer k-points, on the structure relaxed from parallel spins. With the two compared states relaxed and with the full k-points, this state lies 9.4 meV per Fe below parallel spins. The list leaves out further states, from +285 up."]}}